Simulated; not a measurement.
{"formula": "AlSb", "space_group": "P6_3mc", "property": "large polarons", "method": {"name": "r²SCAN+rVV10, by Fröhlich's model and Feynman's solution of it, from the band masses, the Born charges and the vibrations at Γ, with the response to a field in r²SCAN", "program": "dft", "known_error": "In our tests on six simple semiconductors and halides, the electrons' coupling lay within 20% of the value that follows from measurements in five (listed by Devreese, arXiv:cond-mat/0004497) and was half of it in CuCl (whose measured phonon we took from memory), and holes, edges of d or f bands and compounds of Pb, Bi or Po weren't tested."}, "notes": ["Spin–orbit coupling is left out. Where an edge is made of the levels of Sb, other than s levels, it can change that carrier's mass severalfold, and the other values change with the mass.", "Masses are in electron masses, at the polar phonons' energy from each band edge, and α is the Fröhlich coupling. The model leaves out short-range forces, which can trap a carrier whatever its α.", "Here k is in the reciprocal vectors of the cell that is given.", "The remaining notes are on the crystal's structure and ground state.", "The gap in r²SCAN+rVV10 is typically 20 to 30% too narrow, by our tests.", "With spin–orbit coupling a gap in r²SCAN+rVV10 is usually too narrow, so it needn't be nearer the real one than the gap without."], "caution": "Some of these results are doubtful; see the notes after them.", "structure": {"cell": {"a": 4.339, "c": 7.156}, "sites": [["Al", "2b", "1/3", "2/3", 0], ["Sb", "2b", "1/3", "2/3", 0.3736]], "relaxed_in": "r²SCAN+rVV10", "starting_structure": "a calculated one from the Materials Project"}, "values": {"electron_frohlich_coupling": null, "electron_polaron_binding_meV": null, "electron_polaron_mass_m_e": null, "hole_frohlich_coupling": 0.138, "hole_polaron_binding_meV": 5.8, "hole_polaron_mass_m_e": 0.56, "mean_longitudinal_polar_phonon_meV": 42}, "ground_state": {"method": "r²SCAN+rVV10", "program": "dft", "energy_above_hull_meV_per_atom": 7, "magnetic_order": "none"}, "notes_on_the_results": {"notes": ["ε∞ is 10.00 and ε₀ is 11.3, and 1/ε∞ − 1/ε₀, as a mean over directions, is 0.0113. The longitudinal polar modes that screen most lie at about 42 meV.", "Electrons, at M: the conductivity mass is 0.29, and α uses ⟨√m⟩² = 0.43. Summed over the polar modes, α is 0.14, and with a mean phonon of 42 meV the length √(ħ/2mω) is 14.5 Å. The polaron is bound by 5.6 meV, and its mass is 0.30. With the band's anisotropy, the coupling is taken to add to the polaron's mass as α = 0.20 would in a round band. By direction and band, the masses run from about 0.12 to 1.2 or more, so one mass stands for them only roughly. None of these numbers for the electrons counts as a value, since in r²SCAN+rVV10 another valley at a point near k = (0.43, 0, 0.36), or a flat stretch of the band, lies within 0.05 eV of their edge, and the model leaves that out.", "Holes, at Γ: the conductivity mass is 0.55, and α uses ⟨√m⟩² = 0.45, over 2 bands. Summed over the polar modes, α is 0.14, and with a mean phonon of 42 meV the length √(ħ/2mω) is 14.2 Å. The polaron is bound by 5.8 meV, and its mass is 0.56. With the band's anisotropy, the coupling is taken to add to the polaron's mass as α = 0.15 would in a round band. By direction and band, the masses run from about 0.10 to 0.86 or more, so one mass stands for them only roughly.", "With so narrow a calculated gap, ε∞ and a light band's mass can be far off, and the polarons' values with them.", "The remaining notes are on the crystal's structure and ground state.", "The crystal lies 7 meV per atom above another structure of this formula, a measured one (COD 9008832) in space group F-43m."]}, "run_times": {"this_property": ["r²SCAN+rVV10 finite-difference Γ-point phonons with their ground state (4 atoms, 245 k-points): 13 s on 16 vCPUs (AMD EPYC).", "r²SCAN DFPT permittivity and Born charges with their ground state (4 atoms, 245 k-points, 600-point k-mesh for the density and further k-points of its own for the field's response): 35 s on 4 vCPUs (AMD EPYC).", "r²SCAN+rVV10 single point with band energies, 5 runs (4 atoms, 108 k-points): from 4 s (bands at 4 k-points) to 9 s (bands at 49 k-points) on 4 vCPUs (AMD EPYC), summing to 31 s.", "Together these used 7.9 vCPU-minutes."]}}